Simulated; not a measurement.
{"material": "A free film of rutile (P4₂/mnm) SnO2 with (100) faces, 6 layers of cations thick, in a 2×1 cell, at its crystal's own lattice, with 1 × (3 O replaced by 2 N) on each face of the cell", "series": ["A free film of rutile (P4₂/mnm) SnO2 with (100) faces, 6 layers of cations thick, in a 2×1 cell, at its crystal's own lattice, with both faces ended alike. What changes is the ending."], "method": "Plane-wave PAW DFT in VASP 6.6.1, with static nuclei and a 600 eV cutoff, on a neutral periodic film of Sn12O18N4 with 14 Å of vacuum and a dipole correction. It was cut from the crystal's r²SCAN+rVV10 structure (indexed on a cell of 4.748, 4.748 and 3.201 Å at 90.0°, 90.0° and 90.0°), with a face of 6.401 × 4.748 Å at 90.0°. Energies are on a 2×3 k-mesh that is shifted off Γ. Levels are on a 3×4 one with Γ, which can miss a band's edge, and so are HSE06's energies, as differences from r²SCAN+rVV10's. One-shot HSE06 is HSE06's energy and levels on r²SCAN+rVV10's orbitals, without self-consistency. There is no vibrational energy, substrate or electrode. The learned potential PET-MAD, with an electrostatic term of ours, relaxed 489 arrangements of a face on 1 cut of the crystal, with the inside held, and then 45 whole films. With its steps, r²SCAN+rVV10 relaxed 3 structures, and this is the lowest that keeps the phase. The others ended +0.13 and +0.15 eV from it. No larger cell was searched, and no other phase unless the film fell into it. Its cations were cut only as they can be in the face's smallest cell. Every atom was free, with no symmetry. The other functionals' values are single points on that structure and on its crystal's. By our own marks, a film keeps its phase if at most a twentieth of its middle layers' bonds break, as few are new, and as vectors they lie within 0.35 Å of the crystal's on average. A bond that moves by over 1.2 Å counts as broken.", "known_errors": ["We have no measured energy for this sort of ending.", "The crystals' ionisation energies in HSE06, one-shot or self-consistent, against 9 from photoemission on oxides and GaN: 7% off on average (our mark is 10%), and 3 are too large in size; the changes between them are 71% off (mark 50%), and 24 of 27 go the right way. This missed our marks.", "A search with twice the effort, from another seed, found a lower form, by over 0.02 J/m², in 3 of 34 films with an ending or moved ions that keep their phase. The largest gain was 0.09 J/m², or 8% of their mean surface energy.", "The records give the forms so found, but a film with no such start may have missed as much.", "In PBEsol, Quantum ESPRESSO's energies for each area differ from VASP's by 1.1% on average, in 82 of our bare films.", "On average over the 16 of our bare SnO2 films that had both, one-shot HSE06 differs from self-consistent HSE06 by 1.1% in the energy for each area, +0.05 eV (+0.6%) in the ionisation energy and +0.01 eV (+0.5%) in the gap."], "thickness_at_the_crystal's_density_nm": 1.42, "r²SCAN+rVV10_phase": "Of the 36 bonds that its middle has as cut, it has broken 0, and it has made 0 new. As vectors they lie 0.10 Å from the crystal's. The coordination there is 6.0. So it keeps its phase.", "energies": {"about": "The film's energy over that of its crystal and the gases, for the area of its two faces, so it's their mean. The cell takes up 4 NH3 and gives off 6 H2O, as free molecules at 0 K.", "surface_energy_J_per_m2": {"r²SCAN+rVV10": 3.868, "r²SCAN": 3.605, "PBEsol": 3.149, "LDA": 3.569, "one-shot HSE06": 3.265, "spread_as_percent_of_the_main_value": 19}, "the_compound's_usual_phase": "rutile (P4₂/mnm)", "the_film's_energy_over_that_phase's_crystal_and_the_gases_meV_per_cation": {"r²SCAN+rVV10": 1222.8, "r²SCAN": 1139.8, "PBEsol": 995.7, "LDA": 1128.3, "one-shot HSE06": 1032.3}, "coverage": "3.29 × (3 O replaced by 2 N) per nm²", "energy_of_the_change_from_the_bare_film_eV": {"for": "each (3 O replaced by 2 N)", "r²SCAN+rVV10": 4.147, "r²SCAN": 4.083, "PBEsol": 3.57, "LDA": 3.854, "one-shot HSE06": 3.645, "methods_agree_on_the_sign": "yes"}}, "r²SCAN+rVV10_stress": {"about": "The film's stress beyond its crystal's, as the mean of its two faces. It's positive where a face would shrink, and x is along the cell's first axis.", "surface_stress_N_per_m": {"xx": -0.21, "yy": -1.75, "xy": 0.0}}, "levels_eV": {"the_top's_vacuum_over_the_bottom's": {"r²SCAN+rVV10": 0.0, "r²SCAN": 0.0, "PBEsol": 0.0, "LDA": 0.0}, "about_the_edges": "Against the vacuum beside each face. The film's own edges are its last filled and first empty levels, wherever in the film they lie. The crystal's edges are those of the bulk, placed by the mean potential at the middle layers' cations, so they leave out surface states and confinement.", "the_film's_own_edges": {"r²SCAN+rVV10": {"top": {"ionisation_energy": 6.25, "electron_affinity": 5.15}, "bottom": {"ionisation_energy": 6.25, "electron_affinity": 5.15}, "gap": 1.1}, "one-shot HSE06": {"top": {"ionisation_energy": 6.87, "electron_affinity": 4.96}, "bottom": {"ionisation_energy": 6.87, "electron_affinity": 4.95}, "gap": 1.92}}, "the_crystal's_edges": {"r²SCAN+rVV10": {"top": {"ionisation_energy": 6.95, "electron_affinity": 5.17}, "bottom": {"ionisation_energy": 6.94, "electron_affinity": 5.17}, "gap": 1.78}, "one-shot HSE06": {"top": {"ionisation_energy": 7.81, "electron_affinity": 4.95}, "bottom": {"ionisation_energy": 7.81, "electron_affinity": 4.94}, "gap": 2.87}}, "change_in_the_crystal's_ionisation_energy_from_the_bare_film_as_the_faces'_mean": {"r²SCAN+rVV10": -1.42, "one-shot HSE06": -1.42, "methods_agree_on_the_sign": "yes"}}, "r²SCAN+rVV10_structure": {"about": "Coordinations are Hoppe's effective ones, with their weighted bond lengths. An anion's charge is Bader's, with its hydrogens'. A face's anions are those down to 1.2 Å under its outer layer of cations.", "space_group_within_0.05_A": "P2_1", "its_cut_leaves_two_like_faces": true, "the_crystal": {"coordination": 6.0, "bond_A": 2.061, "bader_charge_e": 2.6, "anions": ["8 O on 3 cations at 2.06 Å, -1.30 e"]}, "layers_of_cations_from_the_top": {"coordination": [3.9, 5.6, 6.0, 6.0, 5.6, 3.9], "bond_A": [2.007, 2.071, 2.063, 2.063, 2.071, 2.007], "bader_charge_e": [2.17, 2.49, 2.59, 2.59, 2.49, 2.17]}, "spacings_between_them_A": [2.27, 2.396, 2.377, 2.396, 2.27], "their_changes_from_the_crystal's_percent": [-4.4, 0.9, 0.1, 0.9, -4.4], "each_face's_anions_and_any_foreign_ones_inside": {"top": ["1 N on 3 cations at 2.17 Å, -1.37 e", "1 O on 2 cations at 2.02 Å, -1.16 e", "1 O on 3 cations at 2.02 Å, -1.30 e"], "bottom": ["1 N on 3 cations at 2.17 Å, -1.37 e", "1 O on 2 cations at 2.02 Å, -1.16 e", "1 O on 3 cations at 2.02 Å, -1.30 e"], "inside": ["2 N on 3 cations at 2.01 Å, -1.56 e"]}, "cell_A": [[6.401, 0.0, 0.0], [0.0, 4.748, 0.0], [0.0, 0.0, 28.2]], "fractional_positions": {"O": "0.0002 0.3926 0.7510; 0.0077 0.7174 0.6775; 0.2481 0.1990 0.6604; 0.2540 0.7957 0.5977; 0.7454 0.7843 0.5959; 0.4965 0.2938 0.5736; 0.0025 0.2987 0.5721; 0.0000 0.7076 0.5118; 0.4997 0.7051 0.5107; 0.2499 0.2050 0.4893; 0.7496 0.2076 0.4883; 0.7471 0.7986 0.4279; 0.2531 0.7938 0.4264; 0.0042 0.2844 0.4041; 0.4956 0.2957 0.4023; 0.5015 0.6990 0.3396; 0.7419 0.2175 0.3225; 0.7494 0.8930 0.2490", "Sn": "0.2372 0.5054 0.7094; 0.7648 0.5035 0.7059; 0.5015 0.0000 0.6292; 0.9948 0.0098 0.6250; 0.2522 0.5049 0.5422; 0.7472 0.4982 0.5421; 0.0024 0.9982 0.4579; 0.4974 0.0049 0.4578; 0.7548 0.5098 0.3750; 0.2481 0.4999 0.3708; 0.9848 0.0036 0.2942; 0.5124 0.0055 0.2906", "N": "0.4986 0.7369 0.7044; 0.7481 0.1875 0.6607; 0.0015 0.6876 0.3394; 0.2509 0.2370 0.2957"}}, "run_times": ["a crystal's r²SCAN+rVV10 relaxation in VASP, with steps from PET-MAD (6 atoms): 398 s on 16 vCPUs (AMD EPYC).", "a search of the faces with the learned potential PET-MAD, 5 runs (18 to 34 atoms): 106 to 299 s each on 16 vCPUs (AMD EPYC, Intel Xeon).", "a film's r²SCAN+rVV10 relaxation in VASP, with steps from PET-MAD, 7 runs (18 to 34 atoms): 778 to 2,584 s each on 16 vCPUs (AMD EPYC, Intel Xeon).", "relaxations with the learned potential PET-MAD (34 atoms): 27 s on 8 vCPUs (Intel Xeon).", "a film's single points in VASP, in r²SCAN+rVV10, r²SCAN, PBEsol and the LDA, with Bader's charges by critic2, 2 runs (18 to 34 atoms): 473 to 901 s each on 16 vCPUs (AMD EPYC).", "a film's one-shot HSE06 single point in VASP, after one in r²SCAN+rVV10, 2 runs (18 to 34 atoms): 584 to 910 s each on 16 vCPUs (AMD EPYC).", "a crystal's single points in VASP, in r²SCAN+rVV10, r²SCAN, PBEsol and the LDA, with Bader's charges by critic2, 2 runs (6 to 12 atoms): 265 to 323 s each on 16 vCPUs (AMD EPYC, Intel Xeon).", "a crystal's one-shot HSE06 single point in VASP, after one in r²SCAN+rVV10, 3 runs (6 to 12 atoms): 343 to 631 s each on 16 vCPUs (AMD EPYC).", "a crystal's single points in VASP, in r²SCAN+rVV10, r²SCAN, PBEsol and the LDA, with Bader's charges by critic2 (6 atoms): 162 s on 8 vCPUs (AMD EPYC).", "a molecule's r²SCAN+rVV10 relaxation in VASP, and its single points in the other functionals, 2 runs (3 to 4 atoms): 344 to 457 s each on 16 vCPUs (AMD EPYC, Intel Xeon)."]}